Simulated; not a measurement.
{"formula": "AgCuGa2O4", "space_group": "P-6m2", "property": "band gap", "method": {"name": "HSE06, without phonons or spin–orbit coupling, but for the values that name the coupling", "program": "dft", "known_error": "In our tests on 80 compounds of Cu or Ag, HSE06 missed the measured gap by 0.35 eV on average, and was usually too narrow."}, "notes": ["The remaining notes are on the crystal's structure and ground state.", "r²SCAN binds monovalent Cu in oxides too weakly against divalent Cu and the metal, by about 0.1 eV for each Cu atom in our test against measurement. So it makes Cu₂O unstable against CuO and Cu, though the real one is stable."], "values": {"band_gap_eV": 1.64, "gap_type": "indirect", "valence_top_at": "H", "conduction_bottom_at": "Γ", "least_direct_gap_eV": 3.03, "least_direct_gap_at": "Γ", "band_gap_with_spin_orbit_eV": 1.64}, "structure": {"cell": {"a": 2.976, "c": 11.923}, "sites": [["Ag", "1a", 0, 0, 0], ["Cu", "1d", "1/3", "2/3", 0.5], ["Ga", "2i", "2/3", "1/3", 0.2605], ["O", "2g", 0, 0, 0.1763], ["O", "2h", "1/3", "2/3", 0.3449]], "relaxed_in": "r²SCAN", "starting_structure": "a calculated one from the Open Quantum Materials Database"}, "ground_state": {"method": "r²SCAN", "program": "dft", "energy_above_hull_meV_per_atom": 31, "band_gap_eV": 0.6, "magnetic_order": "none"}, "notes_on_the_results": {"notes": ["Spin–orbit coupling doesn't change the gap in r²SCAN on this structure, and so is taken not to change HSE06's."]}, "run_times": {"this_property": ["HSE06 single point with band energies (8 atoms, 243 k-points, bands at 4 k-points): 44 s on 16 vCPUs (AMD EPYC).", "r²SCAN+SOC single point with band energies (8 atoms, 243 k-points, with a search for the band edges): 45 s on 16 vCPUs (Intel Xeon).", "Together these used 24 vCPU-minutes.", "Of these, the runs added for a study of the band edges with spin–orbit coupling used 12 vCPU-minutes."]}}